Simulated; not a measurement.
{"series": "on α-cristobalite SiO₂(101) with 4.9 single silanols per nm²: SiMe₂(NMe₂)₂ binds at O–H and loses L as HL", "what_changes": "which ligand L reacts", "about": "These values are gathered from the members' own records, and the series may have further members that aren't given here. A pair of members is compared in the methods that have both. The methods disagree on it if two put it in opposite orders, each by more than any stated margin, and it's otherwise too close to tell if one is within that margin. Signs are counted likewise. A percentage is null where the mean size is within the margin. Agreement between methods doesn't show that they're right.", "quantities": [{"quantity": "the barrier from the lowest earlier minimum on the surface to the saddle, in eV", "methods_and_checks": ["Plane-wave PAW DFT on slabs in the DFT code, with no zero-point terms. A learned potential proposed the structures, r²SCAN+rVV10 converged them, and any other method is a single point on those. This sort of step missed our check against measurements. Against 4 measured apparent activation energies, of silanes with silica's OH and of water with Al–CH₃, with zero-point terms added, r²SCAN+rVV10 was off by 0.27 eV on average (31% of their mean size), and too low in 2. On the same structures the error was 0.26 eV (30%) in HSE06-D3(BJ), 0.28 eV (33%) in rev-vdW-DF2, 0.48 eV (56%) in RPBE. Of 5 differences over 0.3 eV between those cases, r²SCAN+rVV10 had the right sign in 3, and was off by 0.45 eV (55%) on average. One reference was measured in supercritical CO₂, and one is our slope through two measured rates. No barrier of a metal precursor, or on a nitride, was checked. As a rough test of energies, one molecule's ligand exchanges in r²SCAN+rVV10 released this share of a whole cycle's measured heat, which includes the film's condensation: 72% for Al₂O₃. RPBE has no dispersion term, so can put a state that dispersion binds, as it does a large adsorbed molecule, far too high. The methods' agreement is therefore also counted without it. A value “on a cluster” is a hybrid's on the slab, corrected to the named method on a cluster that is cut from it, and so isn't independent of that hybrid's."], "members": [{"member": "Me", "r²SCAN+rVV10": 2.03, "CCSD(T) on a cluster": 2.14, "HSE06-D3(BJ)": 2.13, "rev-vdW-DF2": 1.93, "RPBE": 2.13, "ωB97M-V": 2.04}, {"member": "NMe₂", "note": "Its own record lists a doubt.", "r²SCAN+rVV10": 0.52, "CCSD(T) on a cluster": 0.48, "HSE06-D3(BJ)": 0.59, "rev-vdW-DF2": 0.51, "RPBE": 0.69, "ωB97M-V": 0.44}], "agreement": {"margin": 0.03, "all methods but CCSD(T) on a cluster and RPBE": {"on_each_member's_sign": {"agree": 2, "disagree": 0}, "on_each_pair's_order": {"agree": 1, "disagree": 0}}, "all methods": {"on_each_member's_sign": {"agree": 2, "disagree": 0}, "on_each_pair's_order": {"agree": 1, "disagree": 0}}, "HSE06-D3(BJ) against r²SCAN+rVV10": {"on_each_member's_sign": {"agree": 2, "disagree": 0}, "on_each_pair's_order": {"agree": 1, "disagree": 0}, "mean_difference": 0.085, "mean_absolute_difference_as_percent_of_the_mean_size": 6.7, "mean_absolute_difference_in_changes_between_members_as_percent_of_their_mean_size": 2.0}, "rev-vdW-DF2 against r²SCAN+rVV10": {"on_each_member's_sign": {"agree": 2, "disagree": 0}, "on_each_pair's_order": {"agree": 1, "disagree": 0}, "mean_difference": -0.055, "mean_absolute_difference_as_percent_of_the_mean_size": 4.3, "mean_absolute_difference_in_changes_between_members_as_percent_of_their_mean_size": 6.0}, "ωB97M-V against r²SCAN+rVV10": {"on_each_member's_sign": {"agree": 2, "disagree": 0}, "on_each_pair's_order": {"agree": 1, "disagree": 0}, "mean_difference": -0.035, "mean_absolute_difference_as_percent_of_the_mean_size": 3.5, "mean_absolute_difference_in_changes_between_members_as_percent_of_their_mean_size": 6.0}, "CCSD(T) on a cluster against r²SCAN+rVV10": {"on_each_member's_sign": {"agree": 2, "disagree": 0}, "on_each_pair's_order": {"agree": 1, "disagree": 0}, "mean_difference": 0.035, "mean_absolute_difference_as_percent_of_the_mean_size": 5.9, "mean_absolute_difference_in_changes_between_members_as_percent_of_their_mean_size": 9.9}, "RPBE against r²SCAN+rVV10": {"on_each_member's_sign": {"agree": 2, "disagree": 0}, "on_each_pair's_order": {"agree": 1, "disagree": 0}, "mean_difference": 0.135, "mean_absolute_difference_as_percent_of_the_mean_size": 10.6, "mean_absolute_difference_in_changes_between_members_as_percent_of_their_mean_size": 4.6}}}, {"quantity": "the largest rise on the whole way from the reactants to the products, any desorption included, in eV", "methods_and_checks": ["Plane-wave PAW DFT on slabs in the DFT code, with no zero-point terms. A learned potential proposed the structures, r²SCAN+rVV10 converged them, and any other method is a single point on those. This sort of step missed our check against measurements. Against 4 measured apparent activation energies, of silanes with silica's OH and of water with Al–CH₃, with zero-point terms added, r²SCAN+rVV10 was off by 0.27 eV on average (31% of their mean size), and too low in 2. On the same structures the error was 0.26 eV (30%) in HSE06-D3(BJ), 0.28 eV (33%) in rev-vdW-DF2, 0.48 eV (56%) in RPBE. Of 5 differences over 0.3 eV between those cases, r²SCAN+rVV10 had the right sign in 3, and was off by 0.45 eV (55%) on average. One reference was measured in supercritical CO₂, and one is our slope through two measured rates. No barrier of a metal precursor, or on a nitride, was checked. As a rough test of energies, one molecule's ligand exchanges in r²SCAN+rVV10 released this share of a whole cycle's measured heat, which includes the film's condensation: 72% for Al₂O₃. RPBE has no dispersion term, so can put a state that dispersion binds, as it does a large adsorbed molecule, far too high. The methods' agreement is therefore also counted without it. A value “on a cluster” is a hybrid's on the slab, corrected to the named method on a cluster that is cut from it, and so isn't independent of that hybrid's."], "members": [{"member": "Me", "r²SCAN+rVV10": 2.03, "CCSD(T) on a cluster": 2.14, "HSE06-D3(BJ)": 2.13, "rev-vdW-DF2": 1.93, "RPBE": 2.18, "ωB97M-V": 2.04}, {"member": "NMe₂", "note": "Its own record lists a doubt.", "r²SCAN+rVV10": 0.52, "CCSD(T) on a cluster": 0.48, "HSE06-D3(BJ)": 0.59, "rev-vdW-DF2": 0.53, "RPBE": 0.89, "ωB97M-V": 0.44}], "agreement": {"margin": 0.03, "all methods but CCSD(T) on a cluster and RPBE": {"on_each_member's_sign": {"agree": 2, "disagree": 0}, "on_each_pair's_order": {"agree": 1, "disagree": 0}}, "all methods": {"on_each_member's_sign": {"agree": 2, "disagree": 0}, "on_each_pair's_order": {"agree": 1, "disagree": 0}}, "HSE06-D3(BJ) against r²SCAN+rVV10": {"on_each_member's_sign": {"agree": 2, "disagree": 0}, "on_each_pair's_order": {"agree": 1, "disagree": 0}, "mean_difference": 0.085, "mean_absolute_difference_as_percent_of_the_mean_size": 6.7, "mean_absolute_difference_in_changes_between_members_as_percent_of_their_mean_size": 2.0}, "rev-vdW-DF2 against r²SCAN+rVV10": {"on_each_member's_sign": {"agree": 2, "disagree": 0}, "on_each_pair's_order": {"agree": 1, "disagree": 0}, "mean_difference": -0.045, "mean_absolute_difference_as_percent_of_the_mean_size": 4.3, "mean_absolute_difference_in_changes_between_members_as_percent_of_their_mean_size": 7.3}, "ωB97M-V against r²SCAN+rVV10": {"on_each_member's_sign": {"agree": 2, "disagree": 0}, "on_each_pair's_order": {"agree": 1, "disagree": 0}, "mean_difference": -0.035, "mean_absolute_difference_as_percent_of_the_mean_size": 3.5, "mean_absolute_difference_in_changes_between_members_as_percent_of_their_mean_size": 6.0}, "CCSD(T) on a cluster against r²SCAN+rVV10": {"on_each_member's_sign": {"agree": 2, "disagree": 0}, "on_each_pair's_order": {"agree": 1, "disagree": 0}, "mean_difference": 0.035, "mean_absolute_difference_as_percent_of_the_mean_size": 5.9, "mean_absolute_difference_in_changes_between_members_as_percent_of_their_mean_size": 9.9}, "RPBE against r²SCAN+rVV10": {"on_each_member's_sign": {"agree": 2, "disagree": 0}, "on_each_pair's_order": {"agree": 1, "disagree": 0}, "mean_difference": 0.26, "mean_absolute_difference_as_percent_of_the_mean_size": 20.4, "mean_absolute_difference_in_changes_between_members_as_percent_of_their_mean_size": 14.6}}}, {"quantity": "the saddle's energy from the gas, in eV", "methods_and_checks": ["Plane-wave PAW DFT on slabs in the DFT code, with no zero-point terms. A learned potential proposed the structures, r²SCAN+rVV10 converged them, and any other method is a single point on those. This sort of step missed our check against measurements. Against 4 measured apparent activation energies, of silanes with silica's OH and of water with Al–CH₃, with zero-point terms added, r²SCAN+rVV10 was off by 0.27 eV on average (31% of their mean size), and too low in 2. On the same structures the error was 0.26 eV (30%) in HSE06-D3(BJ), 0.28 eV (33%) in rev-vdW-DF2, 0.48 eV (56%) in RPBE. Of 5 differences over 0.3 eV between those cases, r²SCAN+rVV10 had the right sign in 3, and was off by 0.45 eV (55%) on average. One reference was measured in supercritical CO₂, and one is our slope through two measured rates. No barrier of a metal precursor, or on a nitride, was checked. As a rough test of energies, one molecule's ligand exchanges in r²SCAN+rVV10 released this share of a whole cycle's measured heat, which includes the film's condensation: 72% for Al₂O₃. RPBE has no dispersion term, so can put a state that dispersion binds, as it does a large adsorbed molecule, far too high. The methods' agreement is therefore also counted without it. A value “on a cluster” is a hybrid's on the slab, corrected to the named method on a cluster that is cut from it, and so isn't independent of that hybrid's."], "members": [{"member": "Me", "r²SCAN+rVV10": 1.04, "CCSD(T) on a cluster": 1.18, "HSE06-D3(BJ)": 1.14, "rev-vdW-DF2": 1.02, "RPBE": 2.18, "ωB97M-V": 1.09}, {"member": "NMe₂", "note": "Its own record lists a doubt.", "r²SCAN+rVV10": -0.48, "CCSD(T) on a cluster": -0.5, "HSE06-D3(BJ)": -0.41, "rev-vdW-DF2": -0.4, "RPBE": 0.83, "ωB97M-V": -0.53}], "agreement": {"margin": 0.03, "all methods but CCSD(T) on a cluster and RPBE": {"on_each_member's_sign": {"agree": 2, "disagree": 0}, "on_each_pair's_order": {"agree": 1, "disagree": 0}}, "all methods": {"on_each_member's_sign": {"agree": 1, "disagree": 1}, "on_each_pair's_order": {"agree": 1, "disagree": 0}}, "HSE06-D3(BJ) against r²SCAN+rVV10": {"on_each_member's_sign": {"agree": 2, "disagree": 0}, "on_each_pair's_order": {"agree": 1, "disagree": 0}, "mean_difference": 0.085, "mean_absolute_difference_as_percent_of_the_mean_size": 11.2, "mean_absolute_difference_in_changes_between_members_as_percent_of_their_mean_size": 2.0}, "rev-vdW-DF2 against r²SCAN+rVV10": {"on_each_member's_sign": {"agree": 2, "disagree": 0}, "on_each_pair's_order": {"agree": 1, "disagree": 0}, "mean_difference": 0.03, "mean_absolute_difference_as_percent_of_the_mean_size": 6.6, "mean_absolute_difference_in_changes_between_members_as_percent_of_their_mean_size": 6.6}, "ωB97M-V against r²SCAN+rVV10": {"on_each_member's_sign": {"agree": 2, "disagree": 0}, "on_each_pair's_order": {"agree": 1, "disagree": 0}, "mean_difference": 0.0, "mean_absolute_difference_as_percent_of_the_mean_size": 6.6, "mean_absolute_difference_in_changes_between_members_as_percent_of_their_mean_size": 6.6}, "CCSD(T) on a cluster against r²SCAN+rVV10": {"on_each_member's_sign": {"agree": 2, "disagree": 0}, "on_each_pair's_order": {"agree": 1, "disagree": 0}, "mean_difference": 0.06, "mean_absolute_difference_as_percent_of_the_mean_size": 10.5, "mean_absolute_difference_in_changes_between_members_as_percent_of_their_mean_size": 10.5}, "RPBE against r²SCAN+rVV10": {"on_each_member's_sign": {"agree": 1, "disagree": 1}, "on_each_pair's_order": {"agree": 1, "disagree": 0}, "mean_difference": 1.23, "mean_absolute_difference_as_percent_of_the_mean_size": 161.2, "mean_absolute_difference_in_changes_between_members_as_percent_of_their_mean_size": 11.2}}}, {"quantity": "the adsorption energy, in eV", "methods_and_checks": ["Plane-wave PAW DFT on slabs in the DFT code, with no zero-point terms. A learned potential proposed the structures, r²SCAN+rVV10 converged them, and any other method is a single point on those. This sort of step missed our check against measurements. Against 4 measured apparent activation energies, of silanes with silica's OH and of water with Al–CH₃, with zero-point terms added, r²SCAN+rVV10 was off by 0.27 eV on average (31% of their mean size), and too low in 2. On the same structures the error was 0.26 eV (30%) in HSE06-D3(BJ), 0.28 eV (33%) in rev-vdW-DF2, 0.48 eV (56%) in RPBE. Of 5 differences over 0.3 eV between those cases, r²SCAN+rVV10 had the right sign in 3, and was off by 0.45 eV (55%) on average. One reference was measured in supercritical CO₂, and one is our slope through two measured rates. No barrier of a metal precursor, or on a nitride, was checked. As a rough test of energies, one molecule's ligand exchanges in r²SCAN+rVV10 released this share of a whole cycle's measured heat, which includes the film's condensation: 72% for Al₂O₃. RPBE has no dispersion term, so can put a state that dispersion binds, as it does a large adsorbed molecule, far too high. The methods' agreement is therefore also counted without it. A value “on a cluster” is a hybrid's on the slab, corrected to the named method on a cluster that is cut from it, and so isn't independent of that hybrid's."], "members": [{"member": "Me", "r²SCAN+rVV10": -0.98, "CCSD(T) on a cluster": -0.96, "HSE06-D3(BJ)": -0.99, "rev-vdW-DF2": -0.91, "RPBE": 0.05, "ωB97M-V": -0.95}, {"member": "NMe₂", "note": "Its own record lists a doubt.", "r²SCAN+rVV10": -1.0, "CCSD(T) on a cluster": -0.98, "HSE06-D3(BJ)": -1.0, "rev-vdW-DF2": -0.91, "RPBE": 0.14, "ωB97M-V": -0.97}], "agreement": {"margin": 0.03, "all methods but CCSD(T) on a cluster and RPBE": {"on_each_member's_sign": {"agree": 2, "disagree": 0}, "on_each_pair's_order": {"agree": 0, "disagree": 0, "too_close_to_tell": 1}}, "all methods": {"on_each_member's_sign": {"agree": 0, "disagree": 2}, "on_each_pair's_order": {"agree": 0, "disagree": 0, "too_close_to_tell": 1}}, "HSE06-D3(BJ) against r²SCAN+rVV10": {"on_each_member's_sign": {"agree": 2, "disagree": 0}, "on_each_pair's_order": {"agree": 0, "disagree": 0, "too_close_to_tell": 1}, "mean_difference": -0.005, "mean_absolute_difference_as_percent_of_the_mean_size": 0.5, "mean_absolute_difference_in_changes_between_members_as_percent_of_their_mean_size": null}, "rev-vdW-DF2 against r²SCAN+rVV10": {"on_each_member's_sign": {"agree": 2, "disagree": 0}, "on_each_pair's_order": {"agree": 0, "disagree": 0, "too_close_to_tell": 1}, "mean_difference": 0.08, "mean_absolute_difference_as_percent_of_the_mean_size": 8.1, "mean_absolute_difference_in_changes_between_members_as_percent_of_their_mean_size": null}, "ωB97M-V against r²SCAN+rVV10": {"on_each_member's_sign": {"agree": 2, "disagree": 0}, "on_each_pair's_order": {"agree": 0, "disagree": 0, "too_close_to_tell": 1}, "mean_difference": 0.03, "mean_absolute_difference_as_percent_of_the_mean_size": 3.0, "mean_absolute_difference_in_changes_between_members_as_percent_of_their_mean_size": null}, "CCSD(T) on a cluster against r²SCAN+rVV10": {"on_each_member's_sign": {"agree": 2, "disagree": 0}, "on_each_pair's_order": {"agree": 0, "disagree": 0, "too_close_to_tell": 1}, "mean_difference": 0.02, "mean_absolute_difference_as_percent_of_the_mean_size": 2.0, "mean_absolute_difference_in_changes_between_members_as_percent_of_their_mean_size": null}, "RPBE against r²SCAN+rVV10": {"on_each_member's_sign": {"agree": 0, "disagree": 2}, "on_each_pair's_order": {"agree": 0, "disagree": 0, "too_close_to_tell": 1}, "mean_difference": 1.08, "mean_absolute_difference_as_percent_of_the_mean_size": 109.6, "mean_absolute_difference_in_changes_between_members_as_percent_of_their_mean_size": null}}}, {"quantity": "the reaction energy, in eV", "methods_and_checks": ["Plane-wave PAW DFT on slabs in the DFT code, with no zero-point terms. A learned potential proposed the structures, r²SCAN+rVV10 converged them, and any other method is a single point on those. This sort of step missed our check against measurements. Against 4 measured apparent activation energies, of silanes with silica's OH and of water with Al–CH₃, with zero-point terms added, r²SCAN+rVV10 was off by 0.27 eV on average (31% of their mean size), and too low in 2. On the same structures the error was 0.26 eV (30%) in HSE06-D3(BJ), 0.28 eV (33%) in rev-vdW-DF2, 0.48 eV (56%) in RPBE. Of 5 differences over 0.3 eV between those cases, r²SCAN+rVV10 had the right sign in 3, and was off by 0.45 eV (55%) on average. One reference was measured in supercritical CO₂, and one is our slope through two measured rates. No barrier of a metal precursor, or on a nitride, was checked. As a rough test of energies, one molecule's ligand exchanges in r²SCAN+rVV10 released this share of a whole cycle's measured heat, which includes the film's condensation: 72% for Al₂O₃. RPBE has no dispersion term, so can put a state that dispersion binds, as it does a large adsorbed molecule, far too high. The methods' agreement is therefore also counted without it. A value “on a cluster” is a hybrid's on the slab, corrected to the named method on a cluster that is cut from it, and so isn't independent of that hybrid's."], "members": [{"member": "Me", "r²SCAN+rVV10": -2.1, "HSE06-D3(BJ)": -2.09, "rev-vdW-DF2": -1.98, "RPBE": -1.22, "ωB97M-V": -2.07}, {"member": "NMe₂", "note": "Its own record lists a doubt.", "r²SCAN+rVV10": -1.34, "HSE06-D3(BJ)": -1.36, "rev-vdW-DF2": -1.26, "RPBE": -0.79, "ωB97M-V": -1.28}], "agreement": {"margin": 0.03, "all methods but RPBE": {"on_each_member's_sign": {"agree": 2, "disagree": 0}, "on_each_pair's_order": {"agree": 1, "disagree": 0}}, "all methods": {"on_each_member's_sign": {"agree": 2, "disagree": 0}, "on_each_pair's_order": {"agree": 1, "disagree": 0}}, "HSE06-D3(BJ) against r²SCAN+rVV10": {"on_each_member's_sign": {"agree": 2, "disagree": 0}, "on_each_pair's_order": {"agree": 1, "disagree": 0}, "mean_difference": -0.005, "mean_absolute_difference_as_percent_of_the_mean_size": 0.9, "mean_absolute_difference_in_changes_between_members_as_percent_of_their_mean_size": 3.9}, "rev-vdW-DF2 against r²SCAN+rVV10": {"on_each_member's_sign": {"agree": 2, "disagree": 0}, "on_each_pair's_order": {"agree": 1, "disagree": 0}, "mean_difference": 0.1, "mean_absolute_difference_as_percent_of_the_mean_size": 5.8, "mean_absolute_difference_in_changes_between_members_as_percent_of_their_mean_size": 5.3}, "ωB97M-V against r²SCAN+rVV10": {"on_each_member's_sign": {"agree": 2, "disagree": 0}, "on_each_pair's_order": {"agree": 1, "disagree": 0}, "mean_difference": 0.045, "mean_absolute_difference_as_percent_of_the_mean_size": 2.6, "mean_absolute_difference_in_changes_between_members_as_percent_of_their_mean_size": 3.9}, "RPBE against r²SCAN+rVV10": {"on_each_member's_sign": {"agree": 2, "disagree": 0}, "on_each_pair's_order": {"agree": 1, "disagree": 0}, "mean_difference": 0.715, "mean_absolute_difference_as_percent_of_the_mean_size": 41.6, "mean_absolute_difference_in_changes_between_members_as_percent_of_their_mean_size": 43.4}}}]}